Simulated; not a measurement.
{"material": "amorphous SiO₂/largely crystalline HfO₂ with an oxide layer of 75% Tl and 25% Sc", "family": "dipole layers between amorphous silica and largely crystalline hafnia", "design": {"dopant": "Sc", "codopant": "Tl", "share": 75}, "added_cations_1e14_per_cm2": {"Sc": 1.81, "Tl": 5.44}, "method": "Learned potentials made this structure. NEP89 quenched the two films, and PET-MAD relaxed them, and then, with every mass set to 25 u, melted the middle of the stack at 5000 K, held it at 3200 K for 4.5 ps, cooled it to 1400 K in 9 ps and then to 100 K, and relaxed it. r²SCAN at 500 eV (PAW, Γ point, dipole correction) then relaxed it for up to 12 steps, towards 0.12 eV/Å. Atoms tagged 0 stayed where the potentials put them, and those tagged 2 moved as one body. The undoped stacks' and crystalline oxides' values were calculated beforehand in the DFT code, with the same PAW files. A threshold shift is the vacuum step of a blank, which is the same stack with a layer of HfO₂, less this stack's.", "check_against_measurements": "This method missed its check: for six elements, differences between mean shifts were 0.32 V off, where 0.25 was allowed and predicting no change gives 0.44. That supports a large change's direction, and not its size. The other quantities are unchecked. Measured with Sc alone, in other stacks: −0.05 V for a whole film of its oxide, with fixed charge taken out (Adachi et al., ECS Transactions 11(4), 157, 2007). No measured shift was compared for Tl.", "limits": "There is no silicon channel, gate metal or fixed charge, and the layer was put at the interface by hand. The potentials have no explicit long-range electrostatics. PET-MAD's energies favour large dipoles more than r²SCAN's do, so it probably exaggerates differences between layers. The slab's free faces can set its gap. The melt's height is fixed by an assumed volume for each oxide, which the added thickness mostly repeats.", "note": "This is one small glass. Its step scatters from glass to glass by 0.6 to 1.2 V, depending on the layer, so only the mean of many is a prediction. A state's shares are as the DFT code divides it among the atoms, and another division would give other shares.", "zero_of_the_shifts": "The blank only adds HfO₂ to HfO₂, which should shift nothing, yet its vacuum step lies 0.26 ± 0.05 V from that of the stack with no layer, for an unknown cause. So the zero of these shifts is unsure by about that much, and those from the blank were mostly more negative than the measured ones.", "threshold_shift_of_all_cells_V": {"mean": -1.043, "standard_error": 0.072, "cells": 125, "mean_from_the_stack_with_no_layer": -0.776}, "r2SCAN": {"vacuum_step_hafnia_less_silica_eV": -1.143, "slab_gap_eV": 3.421, "highest_filled_state_shares": {"Si": 0.02, "O": 0.59, "Hf": 0.01, "Sc": 0.0, "Tl": 0.37}, "lowest_empty_state_shares": {"Si": 0.01, "O": 0.37, "Hf": 0.17, "Sc": 0.15, "Tl": 0.31}, "threshold_shift_V": -0.698, "largest_force_left_eV_per_angstrom": 0.11, "dopants": {"Sc": {"effective_coordination_number": 3.94, "oxygen_bond_angstrom": 2.002, "share_of_its_oxygens_on_Si": 0.25, "share_of_its_oxygens_on_Hf": 0.75}, "Tl": {"effective_coordination_number": 3.35, "oxygen_bond_angstrom": 2.616, "share_of_its_oxygens_on_Si": 0.47, "share_of_its_oxygens_on_Hf": 0.59}}, "Si_O_Si_bridges": 45, "oxygens_on_one_Si": 6, "O_O_bonds": 0}, "structure_from_the_learned_potentials": {"cell_angstrom": [10.5, 10.5, 29.0], "elements": "Si O O O O Si Si O O O Si O Si O O Si Si O Si Si O O O O O O O Si O O Si O O O O O O O Si O Si Si O O Si O Si O O O O Si O O O O Si O O O Si O O Si O O Si O O Si Si Si O O O O Hf O O Hf Hf O O O O O Hf O O O O O Hf O O O Hf O O O O O O Hf O O Hf Hf Hf O O O O O Hf O O Hf Hf Hf O O Hf O O Hf O O O O Hf Hf O O Hf O Hf O Hf Hf O Hf Hf O O Sc Tl Tl Tl Tl Tl Tl O Sc O O O O", "tags": "11111010010010001101010101001101001111001001101010010010000111100101101111211121121112111212112221221111212212122111111222222121212211222212222211111111111111", "positions_angstrom": [[0.46, 3.938, 10.923], [7.182, 9.522, 11.796], [2.047, 8.532, 11.107], [0.039, 2.003, 13.53], [8.348, 5.241, 13.165], [1.683, 9.349, 5.903], [9.048, 7.146, 9.509], [3.358, 4.165, 8.499], [4.925, 0.256, 5.661], [8.538, 8.693, 9.715], [9.61, 0.079, 6.088], [5.833, 0.377, 8.127], [4.228, 2.946, 13.696], [0.012, 7.313, 8.78], [5.95, 8.423, 5.331], [5.747, 9.278, 8.397], [8.256, 2.292, 10.008], [0.61, 4.703, 12.373], [7.364, 8.308, 6.175], [5.126, 1.927, 10.844], [2.105, 6.207, 7.746], [0.012, 7.04, 13.093], [8.967, 1.576, 5.909], [1.288, 2.573, 11.2], [4.511, 8.769, 7.452], [5.58, 8.765, 9.867], [7.072, 8.589, 7.759], [4.584, 9.181, 5.858], [8.643, 0.815, 10.546], [1.138, 10.456, 9.726], [1.116, 0.447, 8.208], [3.905, 2.046, 9.768], [8.209, 4.13, 6.6], [3.106, 8.949, 5.18], [8.09, 7.799, 13.442], [2.633, 6.505, 12.59], [6.648, 2.471, 10.422], [5.05, 0.373, 11.35], [8.014, 2.541, 6.832], [8.266, 6.064, 8.5], [8.598, 9.752, 10.935], [0.682, 6.831, 7.375], [0.907, 7.991, 6.296], [1.727, 0.32, 12.31], [5.608, 9.371, 11.354], [1.533, 2.036, 8.193], [1.393, 1.898, 12.695], [8.243, 2.182, 8.403], [1.3, 4.878, 9.866], [2.145, 10.183, 7.215], [6.48, 2.259, 6.424], [1.085, 9.828, 11.209], [10.131, 0.107, 7.645], [10.202, 5.732, 6.719], [4.83, 2.806, 12.155], [7.892, 6.78, 6.006], [8.597, 5.654, 6.95], [3.987, 2.076, 7.233], [8.492, 9.428, 5.768], [8.979, 6.583, 11.025], [1.22, 5.966, 13.239], [3.473, 6.503, 10.085], [9.403, 3.422, 10.482], [5.31, 1.259, 6.865], [0.48, 10.253, 5.209], [2.656, 2.474, 13.551], [3.064, 2.584, 8.431], [10.04, 9.496, 11.657], [4.544, 8.276, 12.017], [2.675, 5.5, 9.066], [3.199, 7.456, 11.418], [8.964, 6.653, 12.702], [1.659, 8.261, 19.047], [6.947, 7.555, 19.489], [1.979, 9.164, 22.006], [9.341, 8.229, 19.014], [7.47, 9.193, 18.449], [1.553, 2.749, 17.972], [8.978, 9.164, 22.005], [3.55, 9.218, 18.343], [2.145, 6.456, 19.692], [3.729, 8.838, 23.819], [7.911, 0.52, 15.274], [8.905, 5.238, 18.165], [0.24, 0.122, 20.08], [1.975, 1.191, 21.805], [7.526, 9.121, 14.849], [0.222, 5.507, 20.139], [3.858, 2.386, 19.438], [5.478, 3.912, 22.005], [7.265, 10.469, 20.126], [8.979, 3.916, 22.008], [5.436, 6.158, 19.654], [5.483, 10.158, 18.032], [3.728, 1.145, 23.759], [0.227, 6.397, 23.769], [3.73, 10.277, 22.288], [7.236, 5.113, 20.188], [7.229, 6.396, 23.764], [1.98, 3.916, 22.003], [3.262, 8.116, 16.662], [7.564, 8.397, 16.644], [3.758, 10.431, 20.117], [5.484, 1.264, 19.552], [0.231, 3.586, 23.818], [4.031, 7.546, 19.34], [5.478, 7.692, 23.395], [0.227, 10.279, 22.289], [7.286, 3.784, 18.43], [7.227, 3.586, 23.82], [9.071, 2.761, 18.116], [0.228, 8.84, 23.818], [8.976, 1.192, 21.808], [6.15, 2.238, 17.636], [0.164, 4.004, 18.567], [4.538, 4.458, 14.078], [8.963, 0.09, 18.118], [9.033, 1.406, 19.715], [8.795, 6.486, 19.707], [8.978, 7.692, 23.395], [8.98, 6.443, 21.811], [3.73, 6.396, 23.767], [5.478, 2.44, 23.394], [5.476, 1.191, 21.808], [0.228, 1.146, 23.761], [2.025, 1.531, 19.584], [7.226, 8.837, 23.819], [3.68, 5.189, 20.183], [5.476, 6.439, 21.811], [0.335, 8.464, 16.501], [8.978, 2.441, 23.394], [1.977, 7.693, 23.398], [5.677, 9.645, 14.949], [1.548, 5.612, 17.941], [0.229, 5.031, 22.296], [5.479, 9.162, 22.003], [3.729, 5.03, 22.293], [7.229, 1.145, 23.765], [0.253, 9.478, 18.185], [7.229, 5.028, 22.293], [1.977, 6.443, 21.814], [1.978, 2.441, 23.391], [7.23, 10.279, 22.291], [3.728, 3.587, 23.818], [0.219, 2.7, 20.104], [6.084, 0.965, 15.969], [3.645, 3.664, 17.018], [10.48, 0.928, 15.649], [6.044, 5.227, 12.073], [5.327, 6.317, 15.484], [9.261, 3.841, 14.745], [3.293, 9.751, 14.547], [7.184, 2.497, 19.955], [1.606, 7.003, 16.388], [5.805, 5.138, 17.992], [2.058, 0.112, 18.048], [1.469, 5.76, 14.809], [4.908, 1.905, 14.744]]}, "structure_after_r2SCAN": {"cell_angstrom": [10.5, 10.5, 29.0], "elements": "Si O O O O Si Si O O O Si O Si O O Si Si O Si Si O O O O O O O Si O O Si O O O O O O O Si O Si Si O O Si O Si O O O O Si O O O O Si O O O Si O O Si O O Si O O Si Si Si O O O O Hf O O Hf Hf O O O O O Hf O O O O O Hf O O O Hf O O O O O O Hf O O Hf Hf Hf O O O O O Hf O O Hf Hf Hf O O Hf O O Hf O O O O Hf Hf O O Hf O Hf O Hf Hf O Hf Hf O O Sc Tl Tl Tl Tl Tl Tl O Sc O O O O", "tags": "11111010010010001101010101001101001111001001101010010010000111100101101111211121121112111212112221221111212212122111111222222121212211222212222211111111111111", "positions_angstrom": [[0.507, 3.799, 10.856], [7.135, 9.481, 11.884], [1.958, 8.405, 11.062], [0.102, 1.861, 13.492], [8.479, 4.899, 13.094], [1.683, 9.349, 5.903], [9.084, 7.049, 9.537], [3.358, 4.165, 8.499], [4.925, 0.256, 5.661], [8.464, 8.522, 9.853], [9.61, 0.079, 6.088], [5.833, 0.377, 8.127], [4.269, 2.832, 13.6], [0.012, 7.313, 8.78], [5.95, 8.423, 5.331], [5.747, 9.278, 8.397], [8.261, 2.199, 10.003], [0.677, 4.559, 12.286], [7.364, 8.308, 6.175], [5.13, 1.916, 10.806], [2.105, 6.207, 7.746], [0.021, 6.813, 13.161], [8.967, 1.576, 5.909], [1.356, 2.447, 11.161], [4.511, 8.769, 7.452], [5.587, 8.806, 9.881], [7.072, 8.589, 7.759], [4.584, 9.181, 5.858], [8.581, 0.687, 10.491], [1.125, 10.408, 9.716], [1.116, 0.447, 8.208], [3.914, 1.997, 9.728], [8.209, 4.13, 6.6], [3.106, 8.949, 5.18], [8.019, 7.445, 13.17], [2.64, 6.456, 12.626], [6.667, 2.422, 10.423], [5.044, 0.389, 11.385], [8.014, 2.541, 6.832], [8.266, 6.064, 8.5], [8.551, 9.656, 10.999], [0.682, 6.831, 7.375], [0.907, 7.991, 6.296], [1.772, 0.18, 12.294], [5.569, 9.375, 11.382], [1.533, 2.036, 8.193], [1.454, 1.763, 12.661], [8.243, 2.182, 8.403], [1.302, 4.797, 9.813], [2.145, 10.183, 7.215], [6.48, 2.259, 6.424], [1.063, 9.748, 11.187], [10.131, 0.107, 7.645], [10.202, 5.732, 6.719], [4.774, 2.9, 12.025], [7.892, 6.78, 6.006], [8.597, 5.654, 6.95], [3.987, 2.076, 7.233], [8.492, 9.428, 5.768], [9.167, 6.318, 10.966], [1.26, 5.762, 13.213], [3.472, 6.464, 10.106], [9.455, 3.269, 10.464], [5.31, 1.259, 6.865], [0.48, 10.253, 5.209], [2.722, 2.302, 13.524], [3.064, 2.584, 8.431], [10.024, 9.445, 11.678], [4.478, 8.277, 12.0], [2.675, 5.5, 9.066], [3.16, 7.41, 11.428], [9.043, 6.323, 12.623], [1.728, 7.134, 18.784], [7.018, 6.505, 19.269], [2.055, 8.098, 21.914], [9.408, 7.196, 18.859], [7.538, 8.22, 18.327], [1.606, 1.699, 17.89], [9.053, 8.098, 21.912], [3.65, 8.206, 18.308], [2.22, 5.384, 19.604], [3.805, 7.772, 23.726], [7.993, -0.051, 14.986], [8.964, 4.231, 18.088], [0.323, -0.925, 20.004], [2.05, 0.126, 21.712], [7.444, 8.596, 14.687], [0.296, 4.464, 20.042], [3.938, 1.331, 19.358], [5.554, 2.846, 21.912], [7.392, 9.434, 20.042], [9.055, 2.85, 21.916], [5.507, 5.133, 19.573], [5.556, 9.058, 18.136], [3.804, 0.079, 23.666], [0.303, 5.331, 23.677], [3.806, 9.211, 22.196], [7.305, 4.082, 20.1], [7.304, 5.33, 23.672], [2.055, 2.85, 21.911], [3.447, 7.22, 16.547], [7.652, 7.752, 16.413], [3.784, 9.396, 20.067], [5.556, 0.212, 19.482], [0.307, 2.52, 23.725], [4.077, 6.495, 19.269], [5.554, 6.626, 23.302], [0.303, 9.213, 22.197], [7.353, 2.764, 18.355], [7.303, 2.52, 23.727], [9.129, 1.746, 18.026], [0.303, 7.774, 23.725], [9.052, 0.126, 21.715], [6.209, 1.243, 17.519], [0.231, 2.972, 18.47], [4.49, 4.316, 14.129], [9.067, -0.886, 18.017], [9.107, 0.38, 19.632], [8.857, 5.476, 19.609], [9.053, 6.626, 23.303], [9.055, 5.377, 21.718], [3.805, 5.33, 23.674], [5.553, 1.374, 23.302], [5.552, 0.125, 21.716], [0.304, 0.08, 23.668], [2.1, 0.494, 19.509], [7.302, 7.771, 23.726], [3.757, 4.133, 20.085], [5.552, 5.373, 21.718], [0.502, 7.658, 16.355], [9.054, 1.375, 23.301], [2.053, 6.627, 23.306], [5.625, 9.264, 14.89], [1.659, 4.544, 17.845], [0.304, 3.965, 22.203], [5.555, 8.097, 21.91], [3.805, 3.964, 22.201], [7.305, 0.079, 23.673], [0.32, 8.49, 18.101], [7.305, 3.962, 22.2], [2.053, 5.377, 21.721], [2.054, 1.375, 23.298], [7.305, 9.213, 22.199], [3.804, 2.521, 23.726], [0.283, 1.672, 20.02], [6.186, 0.593, 15.57], [3.659, 2.73, 16.958], [10.474, 0.33, 15.419], [6.05, 5.225, 12.156], [5.552, 5.72, 15.717], [9.513, 3.627, 14.754], [3.133, 9.021, 14.651], [7.243, 1.457, 19.861], [1.73, 6.167, 16.453], [5.859, 4.101, 17.916], [2.142, -0.913, 17.981], [1.497, 5.266, 14.709], [5.14, 1.74, 14.428]]}, "run_times": ["melt and quench of 2 cells with the learned potential PET-MAD, 64 runs (158 atoms): 2,250 to 5,019 s each on 4 vCPUs (AMD EPYC, Intel Xeon).", "r²SCAN relaxation, 125 runs (158 atoms): 89 to 966 s each on 16 vCPUs (AMD EPYC, Intel Xeon).", "HSE06 single point, 4 runs (158 atoms): 521 to 695 s each on 16 vCPUs (AMD EPYC, Intel Xeon)."]}